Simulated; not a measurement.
{"material": "WSeS on WSeTe", "family": "stacked monolayers of transition-metal dichalcogenides", "design": {"first": "WSeTe", "second": "WSeS"}, "what": "The band offsets of one monolayer on another. The barrier for an electron is the second sheet's conduction edge less the first's, and for a hole the first's valence edge less the second's. Where a sheet's two faces are of different elements, the one named last faces the other sheet. A polar sheet's free structure may be given either way up. No sheet's stability was tested. Structures are Cartesian, in Å.", "method": "Each free sheet is relaxed in r²SCAN+rVV10 within its structure type, after a rough relaxation in PBEsol. Its band edges against the vacuum are HSE06's, with r²SCAN's shift by spin–orbit coupling. A slightly strained common cell, relaxed in r²SCAN+rVV10, adds the dipole that joining makes. It stands for a twisted or incommensurate stack, on which the spacing and binding depend. The sheets' mixing of states and screening of each other are left out, as are excitons, and an alloy is one ordered cell. All is in VASP, without spin polarisation.", "check_against_measurements": {"summary": "Five measured barriers for electrons, all between dichalcogenides of Mo, W or Pt, were missed by 0.07 eV on average, and the difference between two that share a sheet by 0.13 eV, against 0.29 for predicting no change. Three are differences of excitons' energies that neglect their binding, so are probably too small (Baranowski 2017, Catanzaro 2023, Zhao 2024), one is converted from a valence offset (Li 2021, with Goryca 2019's gaps), and the only one from tunnelling spectra was missed by 0.26 eV (Zhang 2025). No polar sheet, no sheet of Zr, Hf or Pd, and no gap or binding energy was checked.", "properties": {"barrier for electrons": {"bar": "missed, with only five measured junctions and four independent changes, where it asks for six of each (their error in a change was 0.13 eV, against 0.29 for predicting none)", "least_change_taken_as_resolved": "0.3 eV"}}, "failed": {"barrier for holes": "an error in a change of 1.12 eV, against a bar of 0.35 and 1.07 for predicting no change, mostly through three doubtful measurements among nine"}}, "first": {"name": "WSeTe", "formula": "WTeSe", "structure_type": "trigonal prisms, like MoS₂", "edges_against_the_facing_vacuum_eV": {"r2SCAN": {"valence": -4.731, "conduction": -3.255}, "HSE06": {"valence": -4.903, "conduction": -3.104}, "HSE06_with_spin_orbit_shift": {"valence": -4.648, "conduction": -3.154}}, "edges_in_this_cell's_zone": ["K", "K"], "gap_eV": 1.493, "least_direct_gap_eV": 1.493, "vacuum_rise_from_far_to_facing_side_eV": -0.772, "before_relaxing": {"symbols": ["Se", "W", "Te"], "cell": [[3.3667, 0.0, 0.0], [-1.68335, 2.915648, 0.0], [0.0, 0.0, 17.626594]], "positions": [[-0.0, 1.943765, 7.0], [0.0, 0.0, 8.681272], [-0.0, 1.943765, 10.626594]]}, "relaxed": {"symbols": ["Se", "W", "Te"], "cell": [[3.420132, 0.0, 0.0], [-1.710066, 2.961921, 0.0], [0.0, 0.0, 17.471381]], "positions": [[-0.0, 1.974614, 7.0], [-0.0, 0.0, 8.614194], [-0.0, 1.974614, 10.471381]]}}, "second": {"name": "WSeS", "formula": "WSeS", "structure_type": "trigonal prisms, like MoS₂", "edges_against_the_facing_vacuum_eV": {"r2SCAN": {"valence": -5.966, "conduction": -4.127}, "HSE06": {"valence": -6.168, "conduction": -3.981}, "HSE06_with_spin_orbit_shift": {"valence": -5.938, "conduction": -4.034}}, "edges_in_this_cell's_zone": ["K", "K"], "gap_eV": 1.904, "least_direct_gap_eV": 1.904, "vacuum_rise_from_far_to_facing_side_eV": 0.709, "before_relaxing": {"symbols": ["S", "W", "Se"], "cell": [[3.1702, 0.0, 0.0], [-1.5851, 2.745474, 0.0], [0.0, 0.0, 17.387262]], "positions": [[0.0, 1.830316, 7.0], [0.0, 0.0, 8.583144], [0.0, 1.830316, 10.387262]]}, "relaxed": {"symbols": ["S", "W", "Se"], "cell": [[3.237731, 0.0, 0.0], [-1.618866, 2.803957, 0.0], [0.0, 0.0, 17.230382]], "positions": [[-0.0, 1.869305, 7.0], [-0.0, 0.0, 8.529773], [-0.0, 1.869305, 10.230382]]}}, "alignment": "type II, with electrons in WSeS and holes in WSeTe, 0.73 eV apart", "barriers_from_first_into_second_eV": {"electron": -0.763, "hole": 1.173}, "stack": {"principal_strains": [[-0.0073, -0.0073], [0.0075, 0.0075]], "spacing_A": 3.67, "rigid_binding_meV_per_A2": 17.94, "rise_of_second_sheet_by_the_dipole_eV": 0.117, "before_relaxing": {"symbols": ["Se", "W", "Te", "Se", "W", "Te", "Se", "W", "Te", "Se", "W", "Te", "Se", "W", "Te", "Se", "W", "Te", "Se", "W", "Te", "Se", "W", "Te", "Se", "W", "Te", "Se", "W", "Te", "Se", "W", "Te", "Se", "W", "Te", "S", "W", "Se", "S", "W", "Se", "S", "W", "Se", "S", "W", "Se", "S", "W", "Se", "S", "W", "Se", "S", "W", "Se", "S", "W", "Se", "S", "W", "Se", "S", "W", "Se", "S", "W", "Se", "S", "W", "Se", "S", "W", "Se"], "cell": [[11.761065, 0.0, 0.0], [-5.880533, 10.185382, 0.0], [0.0, 0.0, 24.193763]], "positions": [[-0.980089, 8.487819, 7.0], [-2.940267, 8.487819, 8.614194], [-0.980089, 8.487819, 10.471381], [-0.980089, 5.092691, 7.0], [-2.940267, 5.092691, 8.614194], [-0.980089, 5.092691, 10.471381], [1.960177, 6.790255, 7.0], [-0.0, 6.790255, 8.614194], [1.960177, 6.790255, 10.471381], [4.900443, 8.487819, 7.0], [2.940266, 8.487819, 8.614194], [4.900443, 8.487819, 10.471381], [1.960177, 3.395127, 7.0], [-0.0, 3.395127, 8.614194], [1.960177, 3.395127, 10.471381], [4.900444, 5.092691, 7.0], [2.940266, 5.092691, 8.614194], [4.900444, 5.092691, 10.471381], [-3.920355, 6.790255, 7.0], [5.880532, 6.790255, 8.614194], [-3.920355, 6.790255, 10.471381], [1.960178, 0.0, 7.0], [0.0, 0.0, 8.614194], [1.960178, 0.0, 10.471381], [4.900444, 1.697564, 7.0], [2.940266, 1.697564, 8.614194], [4.900444, 1.697564, 10.471381], [7.84071, 3.395127, 7.0], [5.880532, 3.395127, 8.614194], [7.84071, 3.395127, 10.471381], [7.84071, 0.0, 7.0], [5.880533, 0.0, 8.614194], [7.84071, 0.0, 10.471381], [-0.980089, 1.697564, 7.0], [8.820799, 1.697564, 8.614194], [-0.980089, 1.697564, 10.471381], [8.452275, 1.214655, 13.963381], [9.809322, 2.520473, 15.493154], [8.452275, 1.214655, 17.193763], [6.190532, 3.565127, 13.963381], [7.547578, 4.870946, 15.493154], [6.190532, 3.565127, 17.193763], [5.285835, 0.431164, 13.963381], [6.642881, 1.736982, 15.493154], [5.285835, 0.431164, 17.193763], [3.928788, 5.9156, 13.963381], [5.285835, 7.221419, 15.493154], [3.928788, 5.9156, 17.193763], [3.024091, 2.781637, 13.963381], [4.381138, 4.087455, 15.493154], [3.024091, 2.781637, 17.193763], [-3.761139, 9.833055, 13.963381], [3.476441, 0.953491, 15.493154], [-3.761139, 9.833055, 17.193763], [1.667045, 8.266073, 13.963381], [3.024091, 9.571891, 15.493154], [1.667045, 8.266073, 17.193763], [0.762348, 5.132109, 13.963381], [2.119394, 6.437928, 15.493154], [0.762348, 5.132109, 17.193763], [-0.142349, 1.998146, 13.963381], [1.214697, 3.303964, 15.493154], [-0.142349, 1.998146, 17.193763], [4.833486, 9.049564, 13.963381], [0.31, 0.17, 15.493154], [4.833486, 9.049564, 17.193763], [-1.499395, 7.482582, 13.963381], [-0.142349, 8.7884, 15.493154], [-1.499395, 7.482582, 17.193763], [9.356972, 4.348618, 13.963381], [-1.047046, 5.654437, 15.493154], [9.356972, 4.348618, 17.193763], [7.095229, 6.699091, 13.963381], [-3.30879, 8.00491, 15.493154], [7.095229, 6.699091, 17.193763]]}, "relaxed": {"symbols": ["Se", "W", "Te", "Se", "W", "Te", "Se", "W", "Te", "Se", "W", "Te", "Se", "W", "Te", "Se", "W", "Te", "Se", "W", "Te", "Se", "W", "Te", "Se", "W", "Te", "Se", "W", "Te", "Se", "W", "Te", "Se", "W", "Te", "S", "W", "Se", "S", "W", "Se", "S", "W", "Se", "S", "W", "Se", "S", "W", "Se", "S", "W", "Se", "S", "W", "Se", "S", "W", "Se", "S", "W", "Se", "S", "W", "Se", "S", "W", "Se", "S", "W", "Se", "S", "W", "Se"], "cell": [[11.761065, 0.0, 0.0], [-5.880533, 10.185382, 0.0], [0.0, 0.0, 24.376895]], "positions": [[-0.980019, 8.487716, 7.000396], [-2.939401, 8.488228, 8.622542], [-0.978699, 8.490856, 10.492486], [-0.979946, 5.092726, 7.000523], [8.821695, 5.092132, 8.624048], [-0.980202, 5.093269, 10.4944], [1.960094, 6.7901, 7.00051], [0.000276, 6.790312, 8.624386], [1.960761, 6.788956, 10.494437], [4.900388, 8.487668, 7.000082], [2.939584, 8.487066, 8.623481], [4.900947, 8.484411, 10.488376], [1.960028, 3.395289, 7.000432], [-0.000656, 3.395388, 8.623833], [1.95787, 3.395767, 10.493091], [4.90032, 5.092729, 7.000481], [2.940323, 5.09257, 8.624884], [4.902844, 5.090817, 10.493268], [-3.920176, 6.790254, 7.000205], [5.88119, 6.789204, 8.622673], [-3.917028, 6.790659, 10.489713], [1.960096, 4.3e-05, 7.0], [-0.000801, -8e-05, 8.622347], [1.959287, 0.00234, 10.487274], [4.90032, 1.697564, 7.000535], [2.940248, 1.698816, 8.622961], [4.900093, 1.70004, 10.493675], [7.840815, 3.395148, 7.000616], [5.880945, 3.395075, 8.623558], [7.840809, 3.394189, 10.49466], [7.840642, -0.00025, 7.000519], [5.880405, 0.000818, 8.624065], [7.839771, -0.001067, 10.493694], [-0.980086, 1.697531, 7.000281], [8.819833, 1.69718, 8.623344], [-0.984002, 1.696279, 10.490797], [8.453799, 1.217083, 14.160066], [9.80956, 2.521184, 15.683331], [8.452344, 1.214227, 17.375673], [6.188915, 3.56486, 14.15875], [7.547121, 4.870388, 15.683503], [6.190209, 3.564815, 17.375333], [5.287056, 0.428202, 14.160674], [6.643212, 1.736818, 15.682074], [5.28615, 0.431539, 17.375436], [3.926146, 5.91718, 14.1608], [5.285069, 7.221957, 15.684794], [3.929011, 5.915615, 17.375748], [3.02582, 2.780436, 14.160859], [4.381236, 4.087742, 15.682623], [3.024249, 2.781494, 17.375856], [-3.760207, 9.831177, 14.167933], [3.476727, 0.952927, 15.684196], [-3.761165, 9.83293, 17.376895], [1.66644, 8.266844, 14.160124], [3.023712, 9.572754, 15.683906], [1.667183, 8.266044, 17.375598], [0.763544, 5.132412, 14.159006], [2.119246, 6.438159, 15.683712], [0.762274, 5.132075, 17.37549], [-0.138994, 1.999774, 14.16455], [1.215705, 3.304488, 15.683912], [-0.142659, 1.997894, 17.375931], [4.832547, 9.052442, 14.167151], [0.310716, 0.17057, 15.685466], [4.833456, 9.049643, 17.376481], [-1.500317, 7.479482, 14.162006], [-0.142194, 8.78747, 15.683504], [-1.499627, 7.482567, 17.375984], [-2.404764, 4.349158, 14.15978], [-1.046804, 5.653917, 15.683213], [-2.403912, 4.348503, 17.375573], [7.091672, 6.699057, 14.165272], [-3.308882, 8.004374, 15.684784], [7.095382, 6.699933, 17.376171]]}}, "run_times": ["r²SCAN+rVV10 relaxation of a free sheet in VASP, on 9×9 k-points (3 atoms): 325 s on 16 vCPUs (Intel Xeon).", "r²SCAN and HSE06 bands of a free sheet in VASP, on 18×18 k-points, 2 runs (3 atoms): 241 to 591 s each on 16 vCPUs (AMD EPYC, Intel Xeon).", "r²SCAN bands of a free sheet with spin–orbit coupling in VASP, on 36×36 k-points, 2 runs (3 atoms): 333 to 524 s each on 16 vCPUs (AMD EPYC).", "r²SCAN+rVV10 relaxation of a free sheet in VASP, on 10×10 k-points (3 atoms): 328 s on 16 vCPUs (Intel Xeon).", "r²SCAN+rVV10 search for the stack's spacing in VASP, on 2×2 k-points (75 atoms): 975 s on 60 vCPUs (Intel Xeon).", "r²SCAN+rVV10 relaxation of the stack in VASP, on 2×2 k-points (75 atoms): 827 s on 60 vCPUs (Intel Xeon).", "r²SCAN+rVV10 energy and dipole of the stack in VASP, on 2×2 k-points (75 atoms): 1,007 s on 60 vCPUs (AMD EPYC).", "r²SCAN+rVV10 energy and dipole of the stack's lower sheet in VASP, on 2×2 k-points (36 atoms): 1,341 s on 60 vCPUs (AMD EPYC).", "r²SCAN+rVV10 energy and dipole of the stack's upper sheet in VASP, on 2×2 k-points (39 atoms): 1,501 s on 60 vCPUs (AMD EPYC)."]}